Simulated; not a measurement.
{"formula": "Ba2RhZn", "space_group": "P6_3/mmc", "property": "one free layer's structure and bands, and the energy to peel it off the crystal", "method": {"name": "r²SCAN+rVV10", "program": "dft", "known_error": "Layers with moments or a Hubbard U are all but untested against measurement, and in our tests of r²SCAN+rVV10 on others its exfoliation energies lay within the wide scatter of measurements for three crystals and 35% under the one measurement for a fourth, and of gapless layers only graphene has been compared, whose work function it put 0.3 eV too low."}, "notes": ["Those differ slightly, which adds to the error of any difference between the runs, and can by itself fail a check.", "The layer's values leave out spin–orbit coupling.", "The free layer keeps the order of spins that it has within the crystal, and no other was tried.", "r²SCAN can give a metal moments that the real one lacks, so the layer's may be false, and so may the bands that it has with them.", "The layer was relaxed with about 14 Å of vacuum between its images, keeping its symmetry, and wasn't tested for distortions or unstable vibrations. Its cell is converged to about 0.3% by its stress, with any steps made between relaxations in fixed cells.", "The space group and the ground state are the bulk crystal's, as are the sizes of the errors in the later notes, though their warnings about the method hold for the layer too."], "caution": "Some of these results are doubtful; see the notes after them.", "structure": {"free_layer": {"layer_group_in_its_standard_setting": "p-6m2", "cell": {"a": 4.457, "b": 4.457, "gamma": 120.0}, "columns": ["element", "x", "y", "height_Å"], "atoms": [["Ba", 0.6667, 0.3333, -2.05], ["Ba", 0.6667, 0.3333, 2.05], ["Rh", 0.3333, 0.6667, 0.0], ["Zn", 0.0, 0.0, 0.0]], "relaxed_in": "r²SCAN+rVV10"}, "bulk_crystal": {"cell": {"a": 4.432, "c": 16.478}, "sites": [["Ba", "4f", "1/3", "2/3", 0.623], ["Rh", "2c", "1/3", "2/3", 0.25], ["Zn", "2b", 0, 0, 0.25]], "relaxed_in": "r²SCAN+rVV10", "starting_structure": "a calculated one from the Open Quantum Materials Database"}}, "values": {"exfoliation_energy_meV_per_Å2": 34.9, "exfoliation_energy_meV_per_atom": 149, "layer_band_gap_eV": 0.0, "layer_states_at_fermi_level_per_eV_per_atom": 0.86, "layer_work_function_eV": 2.58, "layer_magnetic_order": "ferromagnetic", "layer_net_moment_μB_per_formula_unit": 0.48, "layer_thickness_between_outermost_nuclei_Å": 4.1, "layer_strain_when_freed_percent": 0.6, "layer_spacing_in_the_crystal_Å": 8.24, "shortest_contact_between_layers_Å": 4.79}, "ground_state": {"method": "r²SCAN+rVV10", "program": "dft", "energy_above_hull_meV_per_atom": 0, "magnetic_order": "ferromagnetic", "kind_of_order_is_decided_in_this_method": false}, "notes_on_the_results": {"notes": ["The shortest contact between the crystal's layers is Ba–Ba, which may be partly a chemical bond, unlike those in the van der Waals crystals of our tests.", "The remaining notes are on the crystal's structure and ground state.", "The magnetic order is undecided, since a rougher run with opposed spins, which are slight within the atomic spheres, ended near or below parallel spins and wasn't followed up. DFT often gives a metal weak moments that the real one lacks, so this one's may not be real."]}, "run_times": {"this_property": ["r²SCAN+rVV10 single point, 5 runs (8 atoms, 676 k-points, spin-polarised): 87 s to 5.9 min each on 4 vCPUs (Intel Xeon), summing to 17 min.", "r²SCAN+rVV10 single point (8 atoms, 676 k-points, spin-polarised): 65 s on 16 vCPUs (AMD EPYC).", "r²SCAN+rVV10 single point, 2 runs (4 atoms, 169 k-points, spin-polarised, cell with vacuum): 52 s to 2.2 min each on 4 vCPUs.", "r²SCAN+rVV10 single point (4 atoms, 169 k-points, spin-polarised, cell with vacuum): 48 s on 16 vCPUs (AMD EPYC).", "r²SCAN+rVV10 relaxation in a fixed cell, 4 runs (4 atoms, 169 k-points, spin-polarised, cell with vacuum): from 76 s (3 steps) to 4.7 min (4 steps) on 4 vCPUs, summing to 11 min.", "r²SCAN+rVV10 relaxation in a fixed cell (4 atoms, 169 k-points, spin-polarised, cell with vacuum, 4 steps): 2.3 min on 16 vCPUs (Intel Xeon).", "r²SCAN+rVV10 relaxation in a fixed cell, 2 runs (4 atoms, 169 k-points, spin-polarised, cell with vacuum, 3 steps): 15 s each on one H100 GPU.", "r²SCAN+rVV10 single point with band energies, 3 runs (4 atoms, 169 k-points, bands at 90 k-points, spin-polarised, cell with vacuum): 42 to 66 s each on 16 vCPUs (AMD EPYC), summing to 2.5 min.", "Together these used 3.9 vCPU-hours and 30 s of an H100."]}}